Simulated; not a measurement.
{"formula": "CaInBi2", "space_group": "P4/mmm", "property": "relaxed structure and formation energy", "method": {"name": "r²SCAN+rVV10", "program": "dft", "known_error": "On compounds with a large volume per atom in our tests, it missed measured formation enthalpies by 0.06 eV per atom and volumes by 1.7% on average. Its competing phases and elements may have used one too. Put on one zero, their energies agreed within 0.13 meV per atom in nine of ten, but about one magnetic run in fifty ended in another state."}, "notes": ["A learned potential took the relaxation's first steps, and DFT finished it. No distortion of lower symmetry was looked for, except any that an order of spins or orbitals brings, so the crystal may be unstable against one.", "The values with spin–orbit coupling rest on a further run, with no atom moved. All the others leave it out.", "The hull is built from a list of measured and predicted phases of these elements, in the same method. Most of those were relaxed by a learned potential and then loosely by DFT, which in a few left the potential's cell as it was.", "Without spin–orbit coupling, which lowers free atoms of Tl, Pb, Bi and Po, the cohesive energy is too high.", "The states at the Fermi level are averaged over about 0.1 eV.", "The formation energy is relative to fcc Ca, fcc In and rhombohedral Bi.", "Our list of phases has no other structure of this formula, so none was compared."], "values": {"formation_energy_eV_per_atom": -0.455, "energy_above_hull_meV_per_atom": 64, "cohesive_energy_eV_per_atom": 2.94, "band_gap_eV": 0.0, "states_at_fermi_level_per_eV_per_atom": 0.4, "unenhanced_sommerfeld_coefficient_mJ_per_K2_per_mol_of_atoms": 0.93, "density_g_per_cm3": 8.24, "volume_Å3_per_atom": 28.87, "magnetic_order": "none", "formation_energy_with_spin_orbit_eV_per_atom": -0.46, "band_gap_with_spin_orbit_eV": 0.0, "states_at_fermi_level_with_spin_orbit_per_eV_per_atom": 0.42, "dimensions_of_bonding": 3, "is_polar": false, "nearest_neighbours_Å": {"Ca–Bi": 3.41, "In–Bi": 3.41}, "neighbours": {"Ca": "8 Bi at 3.41 Å and 4 In at 3.51 Å [cuboctahedron]", "In": "8 Bi at 3.41 Å and 4 Ca at 3.51 Å", "Bi": "4 Ca at 3.41 Å, 4 In at 3.41 Å and 4 Bi at 3.51 Å [cuboctahedron]"}, "lowest_mixture_of_other_formulas": [{"formula": "Ca5In2Bi6", "space_group": "Pbam", "share_of_atoms": 0.65, "formation_energy_eV_per_atom": -0.781, "structure_is_by_analogy": true}, {"formula": "InBi", "space_group": "F-43m", "share_of_atoms": 0.3, "formation_energy_eV_per_atom": -0.04, "structure_is_from": "the Materials Project"}, {"formula": "Bi", "share_of_atoms": 0.05}], "energy_above_that_mixture_meV_per_atom": 64}, "structure": {"cell": {"a": 4.969, "c": 4.676}, "sites": [["Ca", "1a", 0, 0, 0], ["In", "1c", 0.5, 0.5, 0], ["Bi", "2e", 0, 0.5, 0.5]], "relaxed_in": "r²SCAN+rVV10", "before_relaxation": {"source": "a calculated one from the Alexandria database", "space_group": "P4/mmm", "cell": {"a": 4.951, "c": 4.903}, "sites": [["Ca", "1a", 0, 0, 0], ["In", "1c", 0.5, 0.5, 0], ["Bi", "2e", 0, 0.5, 0.5]]}}, "notes_on_the_results": {"notes": ["The InBi in the mixture lies 13 meV per atom below a measured form, which is in space group P4/nmm (COD 9008957).", "The relaxed crystal is itself among the listed phases, one from Alexandria.", "No moments survive from a start with parallel spins."]}, "run_times": {"relaxation_and_ground_state": ["The learned potential PET-MAD, first guess at the structure, which DFT may not use (4 atoms): 12 s on 4 vCPUs (Intel Xeon).", "r²SCAN+rVV10 single point, 3 runs (4 atoms): from 8 s (250 k-points, light settings) to 11 s (250 k-points, spin-polarised, light settings) on 4 vCPUs (AMD EPYC), summing to 28 s.", "r²SCAN+rVV10 relaxation (4 atoms, 320 k-points, 4 steps): 11 s on 4 vCPUs (AMD EPYC).", "r²SCAN+rVV10 relaxation (4 atoms, 1,792 k-points, 5 steps): 13 s on 16 vCPUs (AMD EPYC).", "r²SCAN+rVV10 single point with band energies (4 atoms, 384 k-points, bands at 193 k-points): 13 s on 4 vCPUs (AMD EPYC).", "r²SCAN+rVV10 single point with density of states (4 atoms, 1,372 k-points): 20 s on 4 vCPUs (AMD EPYC).", "r²SCAN+rVV10+SOC single point with density of states (4 atoms, 1,372 k-points): 13 s on 16 vCPUs (AMD EPYC).", "Together these used 13 vCPU-minutes."]}}